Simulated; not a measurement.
{"series": "Si adatoms on TiN(111), with different endings", "what_changes": "the surface's ending", "about": "These values are gathered from the members' own records, and the series may have further members that aren't given here. A pair of members is compared in the methods that have both. The methods disagree on it if two put it in opposite orders, each by more than any stated margin, and it's otherwise too close to tell if one is within that margin. Signs are counted likewise. A percentage is null where the mean size is within the margin. Agreement between methods doesn't show that they're right.", "quantities": [{"quantity": "adsorption energy, in eV", "methods_and_checks": ["Plane-wave PAW in the DFT code. Sites and paths were searched on a learned potential that was corrected to each member's first method, and were converged in every semilocal one, while any hybrid's values are single points. An adsorption energy is from the clean slab and the free atom, and is negative where the atom binds. Against 26 measured adsorption energies of metal atoms, nearly all on metals, r²SCAN+rVV10's median error is 26% (0.53 eV; always guessing the measured median gives 15%), and it binds too strongly in 21. That misses our mark of 10%."], "members": [{"member": "TiN(111), with a full layer of F in the places of the next N", "note": "Its own record lists a doubt, and the adatom is only metastable on the surface. A rearranged structure has an adsorption energy of -2.83 eV in r²SCAN+rVV10.", "r²SCAN+rVV10": -1.676, "rev-vdW-DF2": -0.422}, {"member": "TiN(111), with a full layer of NH in the places of the next N", "note": "Its own record lists a doubt. The search's lowest site opens no bond of the surface's caps. A separate start, with the atom inside one of the surface's bonds to H, ended with one N–H bond open, 0.98 eV higher in r²SCAN+rVV10. That is only a local minimum, and other such structures, which can be far lower, weren't sought.", "r²SCAN+rVV10": -4.435, "rev-vdW-DF2": -4.543, "RPBE": -3.909}, {"member": "TiN(111), with a full layer of O in the places of the next N", "r²SCAN+rVV10": -3.874, "rev-vdW-DF2": -4.098, "RPBE": -3.469}, {"member": "bare TiN(111), ending in Ti", "note": "Its own record lists a doubt.", "rev-vdW-DF2": -5.212, "r²SCAN+rVV10": -5.315, "RPBE": -4.743}], "agreement": {"margin": 0.02, "all methods": {"on_each_member's_sign": {"agree": 4, "disagree": 0}, "on_each_pair's_order": {"agree": 6, "disagree": 0}}, "rev-vdW-DF2 against r²SCAN+rVV10": {"on_each_member's_sign": {"agree": 4, "disagree": 0}, "on_each_pair's_order": {"agree": 6, "disagree": 0}, "mean_difference": 0.256, "mean_absolute_difference_as_percent_of_the_mean_size": 11.0, "mean_absolute_difference_in_changes_between_members_as_percent_of_their_mean_size": 40.5}, "RPBE against r²SCAN+rVV10": {"on_each_member's_sign": {"agree": 3, "disagree": 0}, "on_each_pair's_order": {"agree": 3, "disagree": 0}, "mean_difference": 0.501, "mean_absolute_difference_as_percent_of_the_mean_size": 11.0, "mean_absolute_difference_in_changes_between_members_as_percent_of_their_mean_size": 11.6}}}, {"quantity": "barrier for hopping, in the easiest direction, in eV", "methods_and_checks": ["Plane-wave PAW in the DFT code. Sites and paths were searched on a learned potential that was corrected to each member's first method, and were converged in every semilocal one, while any hybrid's values are single points. A barrier for hopping is the highest saddle on the lowest route that was found from the adatom's lowest site to a copy of it, less that site's energy. On flat faces, mostly of metals, r²SCAN+rVV10's barriers have a median error of 26% against 87 measurements, which misses our mark of 20%. Only 9 of them weren't on metals."], "members": [{"member": "TiN(111), with a full layer of NH in the places of the next N", "note": "Its own record lists a doubt. The search's lowest site opens no bond of the surface's caps. A separate start, with the atom inside one of the surface's bonds to H, ended with one N–H bond open, 0.98 eV higher in r²SCAN+rVV10. That is only a local minimum, and other such structures, which can be far lower, weren't sought.", "r²SCAN+rVV10": 0.837, "rev-vdW-DF2": 0.761, "RPBE": 0.745}, {"member": "TiN(111), with a full layer of O in the places of the next N", "r²SCAN+rVV10": 0.27, "rev-vdW-DF2": 0.221, "RPBE": 0.227}, {"member": "bare TiN(111), ending in Ti", "note": "Its own record lists a doubt.", "rev-vdW-DF2": 0.278, "r²SCAN+rVV10": 0.248, "RPBE": 0.254}], "agreement": {"margin": 0.02, "all methods": {"on_each_member's_sign": {"agree": 3, "disagree": 0}, "on_each_pair's_order": {"agree": 2, "disagree": 1}}, "rev-vdW-DF2 against r²SCAN+rVV10": {"on_each_member's_sign": {"agree": 3, "disagree": 0}, "on_each_pair's_order": {"agree": 2, "disagree": 1}, "mean_difference": -0.0317, "mean_absolute_difference_as_percent_of_the_mean_size": 11.4, "mean_absolute_difference_in_changes_between_members_as_percent_of_their_mean_size": 18.0}, "RPBE against r²SCAN+rVV10": {"on_each_member's_sign": {"agree": 3, "disagree": 0}, "on_each_pair's_order": {"agree": 2, "disagree": 1}, "mean_difference": -0.043, "mean_absolute_difference_as_percent_of_the_mean_size": 10.4, "mean_absolute_difference_in_changes_between_members_as_percent_of_their_mean_size": 16.6}}}]}